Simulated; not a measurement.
{"formula": "C10H20ClNO3", "space_group": "Cc", "property": "spin–orbit splittings at the band edges", "method": {"name": "r²SCAN with spin–orbit coupling", "program": "dft", "known_error": "In our tests on 11 semiconductors with no atom heavier than tellurium, r²SCAN's split-off energies were typically 5% under the measured ones (in Carrier and Wei, arXiv:cond-mat/0403409), while its gaps are usually too narrow, and its spin splittings have had only one test against measurement (Sakano et al., arXiv:1205.3005)."}, "notes": ["The bands, and so the gap, were made self-consistent with spin–orbit coupling, with no atom moved.", "Coordinates of k are in the reciprocal axes of the conventional cell.", "The remaining notes are on the crystal's structure and ground state.", "In a crystal of molecules, the gap in r²SCAN+rVV10 was typically 35 to 45% narrower than by G₀W₀ in our tests."], "values": {"r²SCAN_gap_without_the_coupling_eV": 5.55, "r²SCAN_gap_with_the_coupling_eV": 5.54, "valence_top_at": "near k = (0, 0.25, 0)", "conduction_bottom_at": "near k = (1, 0.17, 0)", "valence_spin_splitting_meV": 19, "conduction_spin_splitting_meV": 0, "conduction_spin_splitting_coefficient_α_eV_Å": "under 0.05"}, "structure": {"cell": {"a": 12.145, "b": 8.098, "c": 12.39, "beta": 113.33}, "sites": [["C", "4a", 0, 0.0089, 0], ["C", "4a", 0.0087, 0.1452, 0.5764], ["C", "4a", 0.1328, 0.2187, 0.6118], ["C", "4a", 0.2648, 0.1575, 0.4051], ["C", "4a", 0.2779, 0.4523, 0.8903], ["C", "4a", 0.2863, 0.3061, 0.971], ["C", "4a", 0.3194, 0.2908, 0.2584], ["C", "4a", 0.3729, 0.4211, 0.4579], ["C", "4a", 0.4107, 0.2288, 0.0155], ["C", "4a", 0.4725, 0.1615, 0.4276], ["H", "4a", 0.0024, 0.0989, 0.6571], ["H", "4a", 0.0393, 0.2685, 0.9093], ["H", "4a", 0.0629, 0.0992, 0.057], ["H", "4a", 0.1841, 0.2311, 0.3823], ["H", "4a", 0.1882, 0.4934, 0.3588], ["H", "4a", 0.229, 0.3412, 0.2236], ["H", "4a", 0.2193, 0.2133, 0.9232], ["H", "4a", 0.2464, 0.0506, 0.3474], ["H", "4a", 0.2998, 0.1588, 0.6935], ["H", "4a", 0.2642, 0.3492, 0.0437], ["H", "4a", 0.2922, 0.4086, 0.8133], ["H", "4a", 0.299, 0.1205, 0.4969], ["H", "4a", 0.3203, 0.1725, 0.2169], ["H", "4a", 0.3594, 0.3821, 0.5363], ["H", "4a", 0.3817, 0.377, 0.2456], ["H", "4a", 0.4191, 0.1257, 0.0753], ["H", "4a", 0.4259, 0.1778, 0.9408], ["H", "4a", 0.4538, 0.0471, 0.3775], ["H", "4a", 0.5016, 0.1356, 0.521], ["H", "4a", 0.5007, 0.3815, 0.8608], ["O", "4a", 0.0382, 0.0206, 0.4075], ["O", "4a", 0.1538, 0.3544, 0.5829], ["O", "4a", 0.2175, 0.1143, 0.6782], ["N", "4a", 0.3589, 0.2597, 0.3872], ["Cl", "4a", 0.4701, 0.1922, 0.7283]], "relaxed_in": "r²SCAN+rVV10", "starting_structure": "a measured one from the Crystallography Open Database"}, "ground_state": {"method": "r²SCAN+rVV10", "program": "dft", "energy_above_hull_meV_per_atom": 129, "magnetic_order": "none"}, "notes_on_the_results": {"notes": ["Without the coupling, neither edge is a threefold level that lies clear of the other bands, so no split-off energy is given.", "Spins at the valence edge: the band's two branches lie 19 meV apart. The edge lies 0.194 Å⁻¹ from Γ, where time reversal makes them meet, and 25 meV higher than the band there. That is more than the splitting, so the edge has been moved by something else, and no linear coefficient describes it. Close to Γ the band's branches part by 2αk, with α of 0.23 eV Å along [0 1 0], 0.07 roughly along [3 0 2], and next to nothing at right angles to both, which doesn't count as the edge's.", "Spins at the conduction edge: the band's two branches lie within 1 meV of each other. Near the zone-boundary point k = (1, 0, 0) they have no splitting that is linear in k, or one with a coefficient under 0.05 eV Å.", "The remaining notes are on the crystal's structure and ground state.", "Its volume ends 6% smaller than in the measured structure from which it began. The calculation leaves out thermal and zero-point expansion."]}, "run_times": {"this_property": ["r²SCAN single point, 2 runs (70 atoms): 17 s (24 k-points) and 23 s (75 k-points) on 16 vCPUs.", "r²SCAN single point with band energies, 2 runs (70 atoms, 24 k-points): 24 s (bands at 52 k-points) and 27 s (bands at 48 k-points) on 16 vCPUs (AMD EPYC).", "r²SCAN+SOC single point with band energies (70 atoms, 24 k-points, with a search for the band edges over many further k-points): 85 s on 16 vCPUs (AMD EPYC).", "Together these used 47 vCPU-minutes."]}}